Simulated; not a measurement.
{"formula": "RbTlZrS3", "space_group": "P2_1/m", "property": "refractive index and optical absorption", "method": {"name": "r²SCAN+rVV10 by independent particles, moved to HSE06's gap, without excitons, local fields, phonons or spin–orbit coupling", "program": "dft", "known_error": "In our tests on 54 crystals with direct gaps over 1.2 eV, it missed the refractive index measured below the gap by 3% on average, while Abbe numbers were about a quarter too high, and absorption near the edge was often only half the measured."}, "notes": ["Local fields would lower the index and the absorption most for light polarised perpendicular to its layers. In our tests on four layered semiconductors, that index less the one within the layers was 0.2 to 0.6 too high, so a large birefringence may be half the real one, and a small one many times too small or of the wrong sign. If p, d or f levels of Tl form a band edge, spin–orbit coupling mixes them, which can brighten a weak or forbidden transition, though not one that parity forbids, and can shrink the spread between polarisations.", "The onsets share the error of HSE06's gap. In our tests on 150 semiconductors to which it gave 1 to 4 eV, HSE06 missed the measured gap by 0.3 eV on average, and was up to about 1 eV too narrow in ionic ones.", "Coordinates of k are in the reciprocal axes of the conventional cell.", "The remaining notes are on the crystal's structure and ground state.", "The gap in r²SCAN+rVV10 is typically 20 to 30% too narrow, by our tests."], "caution": "Some of these results are doubtful; see the notes after them.", "values": {"refractive_index_at_long_wavelengths": 2.54, "electronic_permittivity": 6.48, "refractive_index_at_589_nm": 2.86, "refractive_index_at_589_nm_by_polarisation": {"at 5° from a": 2.65, "nearly perpendicular to the ab plane": 2.95, "along b": 2.96}, "birefringence_at_long_wavelengths": 0.215, "birefringence_at_589_nm": 0.307, "abbe_number": null, "onset_of_direct_absorption_at_1_per_μm_eV": 2.13, "onset_above_band_gap_eV": 0.21, "onset_of_direct_absorption_at_10_per_μm_eV": 2.8, "direct_absorption_at_589_nm_per_μm": 0.75, "efficiency_of_an_ideal_solar_cell_0.5_μm_thick_by_direct_absorption_percent": 18.1}, "structure": {"cell": {"a": 8.176, "b": 3.82, "c": 10.267, "beta": 97.42}, "sites": [["Rb", "2e", 0.0922, 0.25, 0.1702], ["Tl", "2e", 0.7499, 0.25, 0.4952], ["Zr", "2e", 0.4044, 0.25, 0.8343], ["S", "2e", 0.1445, 0.25, 0.6891], ["S", "2e", 0.4717, 0.25, 0.2874], ["S", "2e", 0.6871, 0.25, 0.0117]], "relaxed_in": "r²SCAN+rVV10", "starting_structure": "a calculated one, made by putting other elements into a structure from the Materials Project or the Crystallography Open Database and relaxing it with the learned potential PET-OMat"}, "ground_state": {"method": "r²SCAN+rVV10", "program": "dft", "energy_above_hull_meV_per_atom": 0, "magnetic_order": "none"}, "notes_on_the_results": {"notes": ["Every transition is moved up by 0.45 eV, which makes the least direct gap 1.93 eV, as in HSE06. That is also its band gap.", "The transition across r²SCAN+rVV10's least direct gap, at the zone-boundary point k = (0, 0, 0.5), is forbidden or nearly so: its Kane energy 2|p|²/m is under 0.01 eV. The first transition at that point whose mean Kane energy is 1 eV or more lies 1.48 eV higher.", "Some polarisation reaches 1 per μm at 2.08 eV, and at 2.64 eV all of them do, a spread of 0.55 eV. The first polarisation lies along b and the last at 37° from a, 90° apart.", "Up to 9 eV, the mean ε₂, smoothed by 0.1 eV, has peaks of 7.5 at 3.9 eV and 10 at 5.8 eV.", "Light of 589 nm lies above the direct gap, so the index there is the real part of a complex one, which we haven't tested and which can change fast with the wavelength. The mean index rises by 0.2416 from 656 to 486 nm, for an Abbe number of 7.7, which doesn't count, since the crystal absorbs at or near those wavelengths.", "Sunlight (AM1.5G) offers 16.3 mA/cm² above the band gap of 1.93 eV, of which a film 500 nm thick on a mirror, with no reflection at its front, absorbs 12.1. With only the radiative loss of a perfect absorber with that gap, a film's efficiency would be 18.1%."]}, "run_times": {"this_property": ["HSE06 single point with band energies (12 atoms, 70 k-points, bands at 4 k-points): 12 s on 16 vCPUs (AMD EPYC).", "r²SCAN+rVV10 single point with independent-particle optics (12 atoms, 60 k-points, 30-point k-mesh for the optics, 120 bands, k·p interpolation between the k-points): 50 s on 4 vCPUs (Intel Xeon).", "r²SCAN+rVV10 single point with independent-particle optics (12 atoms, 60 k-points, 1 k-point for the optics, 29 empty bands): 36 s on 4 vCPUs (Intel Xeon).", "Together these used 8.9 vCPU-minutes."]}}